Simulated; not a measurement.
{"molecule": "InF(OH)2", "what": "The cross section and rate for the ionisation of fluorodihydroxoindium by electrons, with its polarisability, in the gas", "formula": "H2FInO2", "ligands": {"OH": "hydroxo"}, "about": "Each species is calculated as one molecule in vacuum, in its lowest form found. Molecules are chosen to fill series, and some have never been made.", "series": ["The ions of MF(OH)2, in the gas", "The ions of In(OH)2X, in the gas", "The ions of InFX2, in the gas", "The ions of InF₃₋ₙ(OH)ₙ, in the gas", "The ions of InF(OH)ₙ, in the gas"], "method": {"structure": "The lowest form found of the neutral, a singlet, from starts that the learned potential OrbMol-v2 proposed. It was relaxed in ωB97X-D3(BJ), in PySCF.", "cross_section": "The binary-encounter-Bethe (BEB) model of Kim and Rudd (Phys. Rev. A 50, 3954), a formula with no fitted constant, on the binding and kinetic energies of Hartree–Fock orbitals from PySCF 2.15.1. Those are in def2-TZVP. The level with the largest share (100%) of the orbital that ωB97X-D3(BJ)'s ion lacks is moved to ωB97M-V's vertical ionisation energy, as is any that lies above that, and the others keep Hartree–Fock's energies, which are often too deep. The rates depend strongly on those levels, so they're rougher than the peak. It's the total over all the ions that a collision gives, but leaves out excitation followed by autoionisation. Orbitals of like energies are listed together. Atoms beyond Ne have that basis uncontracted, and SBKJC core potentials, after Huo and Kim (Chem. Phys. Lett. 319, 576). Ionisation from those cores is left out.", "on_G₀W₀'s_levels": "The same sum, on ωB97X-D3(BJ)'s orbitals in that basis, with their binding energies from PySCF's G₀W₀ (density-fitted, by analytic continuation), and with no level moved. Each estimates a band of the photoelectron spectrum, without spin–orbit coupling, though beyond about 20 eV a real band often breaks up into satellites. Levels that DFT puts deeper than 40 eV only keep DFT's energies, and are marked so. A level's make-up is Löwdin's, in the free atoms' orbitals.", "dipole_and_polarisability": "ωB97M-V without its VV10 term, in PySCF, with all electrons in x2c-TZVPPall and diffuse functions. The polarisability is the electronic part alone, from the dipole in small static fields."}, "checks_against_measurements": ["On 13 measured peak cross sections of main-group molecules (etchants, CO2 and halides of Si, Ga, Ge and Sn), BEB on Hartree–Fock's levels is off by a mean of 1.54 Å² (20.6%), and it misses the limits that were set beforehand (20% in values, 50% in their differences, and 85% of those with the right sign). Its mean signed error is -9.8%, and its largest is 3.71 Å². Its differences between related molecules are 38% off, and 10 of the 11 that are clearly not zero have the right sign. On those 13, BEB on G₀W₀'s levels is off by 22.7%, and misses the limits too. On 7 more (alcohols, oxides of nitrogen and C2H2), which are too few to judge, the two are off by 12.5% and 20.6%, or 16.1% and 19.5% with a rough value for SiMe4.", "The rates, and the cross sections away from the peak, aren't checked.", "On 240 measured photoelectron bands up to 20 eV, of 50 small closed-shell molecules with no metal (matched in order), G₀W₀ is off by a mean of 0.24 eV (1.6%) and at most 1.0 eV, which passes the limit of 3% that was set beforehand. On 58 measured first bands of closed shells, many with heavy atoms, G₀W₀ is off by a mean of 0.15 eV (1.3%) and at most 0.5 eV, which passes the limit of 3% that was set beforehand. Radicals' aren't checked.", "On 16 measured polarisabilities (of hydrides, halides, three metallocenes and OsO4), ωB97M-V is off by a mean of 0.31 Å³ (3.6%), which passes the limit of 6% that was set beforehand, as do its trends. It had no case like this one, so this counts as unchecked."], "vertical_ionisation_energy_eV": {"ωB97M-V": 11.82, "PBE0-D3(BJ)": 11.32, "r²SCAN-D4": 11.0, "B2GP-PLYP-D3(BJ)": 11.72, "CCSD(T)": 11.89}, "Hartree–Fock_orbitals_[binding_eV,kinetic_eV,electrons]": [[13.4, 60.9, 2, "moved to the ionisation energy"], [13.8, 62.2, 6], [16.0, 80.3, 4], [16.8, 71.3, 2], [17.2, 57.9, 2], [18.3, 49.6, 2], [29.1, 121.3, 10], [35.8, 73.2, 4], [40.7, 104.0, 2], [98.6, 89.5, 6], [145.7, 59.6, 2], [559.4, 794.5, 4], [713.6, 1013.4, 2]], "BEB_cross_section_Å²": {"12 eV": 0.01, "15 eV": 0.332, "20 eV": 1.59, "30 eV": 3.86, "50 eV": 6.46, "70 eV": 7.52, "100 eV": 7.94, "200 eV": 7.18, "500 eV": 4.72, "1000 eV": 3.01}, "its_peak": {"eV": 106, "Å²": 7.95}, "BEB_rate_coefficient_for_Maxwellian_electrons_m³_per_s": {"kT = 2 eV": {"value": 5e-17, "with_the_methods'_highest_and_lowest_ionisation_energies": [4.9e-17, 6.5e-17]}, "kT = 3 eV": {"value": 6.1e-16, "with_the_methods'_highest_and_lowest_ionisation_energies": [6.1e-16, 7.2e-16]}, "kT = 5 eV": {"value": 5.6e-15, "with_the_methods'_highest_and_lowest_ionisation_energies": [5.5e-15, 6.1e-15]}, "kT = 10 eV": {"value": 3.8e-14, "with_the_methods'_highest_and_lowest_ionisation_energies": [3.8e-14, 4e-14]}}, "on_G₀W₀'s_levels": {"G₀W₀_levels_[binding_eV,kinetic_eV,electrons,make-up]": [[11.9, 62.5, 2, "98% O 2p"], [12.3, 60.1, 2, "87% O 2p"], [12.5, 70.9, 4, "68% O 2p, 24% F 2p"], [13.8, 77.4, 4, "83% F 2p"], [15.0, 68.0, 2, "58% F 2p, 22% O 2p"], [16.0, 61.2, 2, "71% O 2p"], [17.2, 49.6, 2, "64% O 2p"], [25.5, 117.9, 4, "90% In 4d"], [26.0, 120.8, 6, "98% In 4d"], [30.9, 73.9, 4, "72% O 2s"], [34.8, 104.7, 2, "90% F 2s"], [86.2, 89.8, 6, "100% In 4p", "DFT's"], [129.2, 60.4, 2, "100% In 4s", "DFT's"], [523.1, 793.9, 4, "100% O 1s", "DFT's"], [672.1, 1012.9, 2, "100% F 1s", "DFT's"]], "BEB_cross_section_Å²": {"12 eV": 0.00564, "15 eV": 0.647, "20 eV": 2.31, "30 eV": 4.9, "50 eV": 7.8, "70 eV": 8.89, "100 eV": 9.28, "200 eV": 8.27, "500 eV": 5.38, "1000 eV": 3.41}, "its_peak": {"eV": 102, "Å²": 9.28}, "BEB_rate_coefficient_for_Maxwellian_electrons_m³_per_s": {"kT = 2 eV": 8.5e-17, "kT = 3 eV": 9.6e-16, "kT = 5 eV": 7.9e-15, "kT = 10 eV": 4.9e-14}, "agreement": "Its first level, at 11.89 eV, is 1% above ωB97M-V's vertical ionisation energy. Its peak is 17% above that on Hartree–Fock's levels, and its rate at kT = 3 eV is 57% above theirs."}, "in_ωB97M-V": {"dipole_moment_D": 0.11, "mean_polarisability_Å³": 6.11}, "atoms_in_ωB97X-D3(BJ)_Å": "In 0.000 0.000 0.000; F -1.812 0.058 -0.732; O 0.177 -0.752 1.796; H -0.674 -1.025 2.151; O 1.415 0.708 -1.149; H 1.065 1.023 -1.988", "run_times": ["ωB97X-D3(BJ) relaxations of a neutral species, with its vibrations, and its single points in four functionals and with spin–orbit coupling, and its ions at that structure, its Hartree–Fock orbitals and its dipole in small fields, in PySCF (6 atoms): 332 s on 4 vCPUs (AMD EPYC).", "ωB97X-D3(BJ) single points of a neutral and its cation, with the neutral's Hartree–Fock orbitals and G0W0 levels, in PySCF (6 atoms): 28 s on 4 vCPUs (AMD EPYC)."]}